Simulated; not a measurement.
{"formula": "GaAl3As4", "space_group": "P-43m", "property": "point defect", "of": {"defect": "As on Al's site"}, "method": {"name": "HSE06 supercell at one k-point, with the atoms held where r²SCAN left them after a search in PBEsol, and corrected for its size", "program": "VASP 6.6.1, with our DFT code for the band gap and the permittivities, and pydefect 0.10.1 for the correction", "known_error": "This sort of defect wasn't checked systematically, but donors' levels deeper than 0.1 eV were 0.3 eV from measured ones on average, and anion vacancies' 0.5 eV."}, "notes": ["Only the nearest neighbours are listed, so longer bonds may be left out.", "The remaining notes are on the crystal's structure and ground state.", "The gap in r²SCAN is typically 20 to 30% too narrow, by our tests."], "structure": {"cell": {"a": 5.677}, "sites": [["Ga", "1a", 0, 0, 0], ["Al", "3c", 0, 0.5, 0.5], ["As", "4e", 0.2504, 0.2504, 0.2504]], "relaxed_in": "r²SCAN", "starting_structure": "an ordered model of a disordered alloy, made by putting other elements into a structure from the Materials Project or the Crystallography Open Database and relaxing it with the learned potential PET-OMat"}, "values": {"host_band_gap_eV": 1.9, "stable_charges": [2, 1, 0], "transition_levels": [{"charges": "+2/+1", "above_valence_band_eV": 0.74, "below_conduction_band_eV": 1.16}, {"charges": "+1/0", "above_valence_band_eV": 1.16, "below_conduction_band_eV": 0.74}]}, "ground_state": {"method": "r²SCAN", "program": "our DFT code", "energy_above_hull_meV_per_atom": 3, "magnetic_order": "none"}, "notes_on_the_results": {"notes": ["Charges from +2 to −2 were calculated, in a supercell of 48 atoms whose images lie 9.8 Å apart. There, at one mean-value k-point, away from Γ, VASP relaxed 15 defect structures with PBEsol, and then, with r²SCAN, the best at each charge that the defect held. A relaxation stops, often at its first step in the second functional, once it is predicted to gain under 4 meV more in the first or 8 meV in the second, and that gain is counted. One that runs out of steps may have up to 50 meV left. The size correction (after Kumagai and Oba) uses a static permittivity of 11.0.", "VASP then ran HSE06 on five of the defect's structures and on the perfect cell, with the atoms held. Those are the states that were stable in r²SCAN or might become so, and the hybrid hasn't tested any other charge. The valence-band top is the perfect cell's highest level, moved by r²SCAN's step from its k-point to the true top, and the gap of 1.9 eV is HSE06's by our DFT code.", "As the Fermi level rises through the gap, the defect's charge goes from +2 to +1, then 0. (+2/+1) lies 0.74 eV above the valence-band top and 1.16 eV below the conduction-band bottom. (+1/0) lies 1.16 eV above the valence-band top and 0.74 eV below the conduction-band bottom. No negative state was found to be stable in the gap (though the crossing (0/−1) lies only 0.26 eV inside the conduction band).", "Counting from the valence-band top, the study from r²SCAN's energies, in the same gap, has (+2/+1) at 0.62 eV; (+1/0) at 1.07 eV.", "At a charge of +2, it has 4 As at 2.48 Å, where Al had 4 As at 2.46 Å. At a charge of +1, with one unpaired electron and 81% of the atoms' spin on five As, it has 4 As at 2.54 Å, where Al had 4 As at 2.46 Å. At a charge of 0, it has 4 As at 2.59 Å, where Al had 4 As at 2.46 Å."]}, "run_times": {"this_property": ["Our DFT code, r²SCAN single point (8 atoms, 54 k-points): 6 s on 4 vCPUs (AMD EPYC).", "Our DFT code, HSE06 single point with band energies (8 atoms, 54 k-points, bands at 1 k-point): 14 s on 16 vCPUs (AMD EPYC).", "Our DFT code, r²SCAN single point with band energies (8 atoms, 5×5×5 k-mesh, bands at 4 k-points): 4 s on 4 vCPUs (AMD EPYC).", "Our DFT code, r²SCAN DFPT Γ-point phonons, permittivity and Born charges with their ground state (8 atoms, 5×5×5 k-mesh, 5×5×5 k-mesh for the density and further k-points of its own for the field's response): 24 s on 16 vCPUs (AMD EPYC).", "pydefect, finite-size charge corrections, 18 runs: 1 to 3 s each on 4 vCPUs (AMD EPYC), summing to 40 s.", "Its runs, timed or not, include those on the perfect crystal, and the semilocal search for the defect's structures."]}}